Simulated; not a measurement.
{"formula": "YbAu4", "space_group": "I4/m", "property": "a calculation that gave no result", "of": {"calculation": "a sum over the Fermi surface"}, "method": {"name": "a sum over the Fermi surface, for the crystal as relaxed in r²SCAN", "program": "dft"}, "notes": ["The remaining notes are on the crystal's structure and ground state.", "r²SCAN binds trivalent Yb too weakly, by about 0.6 eV for each Yb atom beyond its usual error, and divalent YbCl₂ by 0.4, in our tests against measurement. It also puts Yb's filled 4f levels too high, which narrows the gap of a compound of divalent Yb or closes it."], "caution": "The crystal's structure or ground state is in some doubt; see the notes after the results.", "structure": {"cell": {"a": 6.684, "c": 4.267}, "sites": [["Yb", "2a", 0, 0, 0], ["Au", "8h", 0.1981, 0.4064, 0]], "relaxed_in": "r²SCAN", "starting_structure": "a measured one from the Crystallography Open Database"}, "ground_state": {"method": "r²SCAN", "program": "dft", "energy_above_hull_meV_per_atom": 1, "magnetic_order": "antiferromagnetic"}, "notes_on_the_results": {"notes": ["It was stopped before it finished.", "The remaining notes are on the crystal's structure and ground state.", "Its volume ends 5% larger than in the measured structure from which it began, which is beyond the usual error.", "DFT often gives a metal weak moments that the real one lacks, so this one's may not be real.", "Spin–orbit coupling takes the ground state's density of states at the Fermi level from 0.95 to 1.65 per eV per atom. So large a change may come from a sharp peak, and is then unreliable.", "Spin–orbit coupling takes the ground state's largest spin moment from 0.34 to 0.21 μB."]}, "run_times": {"this_calculation": ["r²SCAN single point with band energies, with its SCF unconverged, 106 runs (10 atoms, 720 k-points, spin-polarised): from 5.0 min (bands at 460 k-points) to 15 min (bands at 402 k-points) on 16 vCPUs, summing to 16 h.", "r²SCAN single point with band energies, 33 runs (10 atoms, 720 k-points, spin-polarised): from 70 min (bands at 320 k-points) to 2.0 h (bands at 448 k-points) on 32 vCPUs (AMD EPYC), summing to 44 h.", "BoltzTraP2, band interpolation and Boltzmann transport, 3 runs (10 atoms): from 12 s (18 bands, 221 irreducible k-points) to 30 s (20 bands, 1,611 irreducible k-points) on 4 vCPUs (AMD EPYC), summing to 58 s.", "BoltzTraP2, band interpolation and Boltzmann transport (10 atoms, 20 bands, 4,930 irreducible k-points): 66 s on 32 vCPUs (AMD EPYC).", "Together these used 1659 vCPU-hours."]}}